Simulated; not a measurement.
{"series": "F at the O vacancy of amorphous InGaZnO₄ in a stack of amorphous Al₂O₃ on amorphous InGaZnO₄, by its depth at interface 1, amorphous InGaZnO₄ under amorphous Al₂O₃", "what_changes": "its depth, and with it the local bonds and strain, which differ from site to site", "about": "These values are gathered from the members' own records, and the series may have further members that aren't given here. A pair of members is compared in the methods that have both. The methods disagree on it if two put it in opposite orders, each by more than any stated margin, and it's otherwise too close to tell if one is within that margin. Signs are counted likewise. A percentage is null where the mean size is within the margin. Agreement between methods doesn't show that they're right.", "quantities": [{"quantity": "the binding energy against the free atoms or radicals, in eV, with the Fermi level at mid-gap in amorphous InGaZnO₄", "methods_and_checks": ["Plane-wave PAW DFT, with waves that fade out about a cutoff of 510 eV and end at 561, the one k-point (¼, ¼, ¼) and 0.01 eV of Gaussian smearing. The meta-GGA r²SCAN and the screened hybrid HSE06 each relaxed all the atoms, at a fixed lattice. The learned potential PET-MAD proposed the forms. Each defect is in its lowest held charge, and a group such as OH is whole unless a note says otherwise. A layer's band edges are calculated apart, in the same functional on a k-mesh, and lined up by the potential at its inner atoms. They are the bulk material's, and lack a thin layer's confinement, though a monolayer's are those of the lone sheet. A crystal's have r²SCAN's shift from spin–orbit coupling, which nothing else has, and a glass's lie in the tails of its bands. Against 10 measured activation energies of H₂'s reaction with dangling bonds and of the H's loss, with zero-point terms, HSE06 was 0.35 eV off on average (16% of their size). That missed our marks, but beat predicting no change between like cases. The others' mean misses were: HISS 0.36 eV (17%), r²SCAN 0.39 eV (18%). At the Si and Ge of a channel, its barriers counted from H₂ in the gas were on average 0.33 eV too low (21%), and its energies to free an H atom 0.48 eV too high (18%). Some of the measured barriers count from H₂ dissolved in the oxide, which could move that first error by 0.1 eV (6%) either way. Those are all in Si, SiGe, SiC or SiO₂, and no other material's, passivant's or step's energy was checked. r²SCAN's anharmonic X–H stretches were on average 2.6% from 12 measured ones, some of them on free surfaces. That failed our check, as it did no better between like cases than predicting no change. Against 10 measured levels of dangling bonds at Si and SiC under SiO₂, HSE06 was 0.58 eV off on average (28% of the gap). That failed our check, as it did no better between like cases than predicting no change. On Si its +1/0 levels were on average 0.31 eV too low (28%), and its 0/−1 levels 0.13 eV too high (12%). On SiC those of a C adatom over a second-layer C, which may not be the measured centre, were 2.01 eV too high (62%). Against 46 measured levels of main-group defects in bulk crystals, placed in the middle of such stacks' channels, HSE06 gave a value for 43, and was 0.13 eV off on average (7% of the gap). That missed our marks, but beat predicting no change between like cases. Against 24 measured levels of transition metals placed likewise, HSE06 was 0.18 eV off on average (13% of the gap). That passed our check. Against 9 measured levels in insulators, which are less surely assigned, HSE06 gave a value for 7, and was 0.54 eV off on average (8% of the insulator's calculated gap), mostly too low. That missed our marks, but beat predicting no change between like cases. Against 36 measured valence offsets at insulators, HSE06 was 0.73 eV off on average (36% of their size), mostly too low. That missed our marks, but beat predicting no change between like cases. HSE06's isotropic hyperfine couplings were a median of 22% from 9 measured ones. That missed our marks, but beat predicting no change between like cases. For amorphous Al₂O₃ on amorphous InGaZnO₄, the HSE06 barrier for holes from amorphous InGaZnO₄ into amorphous Al₂O₃, as a mean over its interfaces, is 1.21 eV (127%) under one laboratory's measurement, and has the opposite sign, so which side's band edge is the higher is probably wrong here."], "members": [{"member": "at a depth of 0.2 Å (O216, which was bonded to one Al, one Ga and one Zn)", "note": "At mid-gap HSE06 has the charge +2 when bare, and +1 with the passivant. Bare: In r²SCAN charge +2 lies 0.15 eV lower, by its relaxation alone, once the defect has moved to a site nearby, which isn't counted here.", "HSE06": 4.06, "HISS": 4.13, "r²SCAN": 4.71}, {"member": "at a depth of 1.5 Å (O117, which was bonded to two In and one Ga)", "note": "At mid-gap HSE06 has the charge +2 when bare, and +1 with the passivant. Bare: In r²SCAN charge +2 lies 1.20 eV lower, by its relaxation alone, once the defect has moved to a site nearby, which isn't counted here. ", "HSE06": 4.27, "HISS": 4.51, "r²SCAN": 4.88}, {"member": "at a depth of 2.4 Å (O74, which was bonded to two Ga and one Zn)", "note": "At mid-gap HSE06 has the charge +2 when bare, and +1 with the passivant. Bare: In r²SCAN charge +2 lies 0.78 eV lower, by its relaxation alone, once the defect has moved to a site nearby, which isn't counted here.", "HSE06": 4.31, "HISS": 4.41, "r²SCAN": 4.91}, {"member": "at a depth of 6.4 Å (O75, which was bonded to two In and two Zn)", "note": "At mid-gap HSE06 has the charge +2 when bare, and +1 with the passivant. Bare: In HSE06's charge +2 every held start rebonded, so that the defect left the site at which it was made, or spread into the glass. A level to a charge that stayed includes that rearrangement, which needn't be undone when the carrier returns.", "HSE06": 2.8, "HISS": 2.97, "r²SCAN": 3.4}], "agreement": {"margin": 0.05, "all methods": {"on_each_member's_sign": {"agree": 4, "disagree": 0}, "on_each_pair's_order": {"agree": 5, "disagree": 0, "too_close_to_tell": 1}}, "HISS against HSE06": {"on_each_member's_sign": {"agree": 4, "disagree": 0}, "on_each_pair's_order": {"agree": 5, "disagree": 0, "too_close_to_tell": 1}, "mean_difference": 0.145, "mean_absolute_difference_as_percent_of_the_mean_size": 3.8, "mean_absolute_difference_in_changes_between_members_as_percent_of_their_mean_size": 12.2}, "r²SCAN against HSE06": {"on_each_member's_sign": {"agree": 4, "disagree": 0}, "on_each_pair's_order": {"agree": 5, "disagree": 0, "too_close_to_tell": 1}, "mean_difference": 0.615, "mean_absolute_difference_as_percent_of_the_mean_size": 15.9, "mean_absolute_difference_in_changes_between_members_as_percent_of_their_mean_size": 3.4}}}, {"quantity": "the energy that passivation takes up, in eV, with atoms exchanged with their elements and the Fermi level at mid-gap in amorphous InGaZnO₄", "methods_and_checks": ["Plane-wave PAW DFT, with waves that fade out about a cutoff of 510 eV and end at 561, the one k-point (¼, ¼, ¼) and 0.01 eV of Gaussian smearing. The meta-GGA r²SCAN and the screened hybrid HSE06 each relaxed all the atoms, at a fixed lattice. The learned potential PET-MAD proposed the forms. Each defect is in its lowest held charge, and a group such as OH is whole unless a note says otherwise. A layer's band edges are calculated apart, in the same functional on a k-mesh, and lined up by the potential at its inner atoms. They are the bulk material's, and lack a thin layer's confinement, though a monolayer's are those of the lone sheet. A crystal's have r²SCAN's shift from spin–orbit coupling, which nothing else has, and a glass's lie in the tails of its bands. Against 10 measured activation energies of H₂'s reaction with dangling bonds and of the H's loss, with zero-point terms, HSE06 was 0.35 eV off on average (16% of their size). That missed our marks, but beat predicting no change between like cases. The others' mean misses were: HISS 0.36 eV (17%), r²SCAN 0.39 eV (18%). At the Si and Ge of a channel, its barriers counted from H₂ in the gas were on average 0.33 eV too low (21%), and its energies to free an H atom 0.48 eV too high (18%). Some of the measured barriers count from H₂ dissolved in the oxide, which could move that first error by 0.1 eV (6%) either way. Those are all in Si, SiGe, SiC or SiO₂, and no other material's, passivant's or step's energy was checked. r²SCAN's anharmonic X–H stretches were on average 2.6% from 12 measured ones, some of them on free surfaces. That failed our check, as it did no better between like cases than predicting no change. Against 10 measured levels of dangling bonds at Si and SiC under SiO₂, HSE06 was 0.58 eV off on average (28% of the gap). That failed our check, as it did no better between like cases than predicting no change. On Si its +1/0 levels were on average 0.31 eV too low (28%), and its 0/−1 levels 0.13 eV too high (12%). On SiC those of a C adatom over a second-layer C, which may not be the measured centre, were 2.01 eV too high (62%). Against 46 measured levels of main-group defects in bulk crystals, placed in the middle of such stacks' channels, HSE06 gave a value for 43, and was 0.13 eV off on average (7% of the gap). That missed our marks, but beat predicting no change between like cases. Against 24 measured levels of transition metals placed likewise, HSE06 was 0.18 eV off on average (13% of the gap). That passed our check. Against 9 measured levels in insulators, which are less surely assigned, HSE06 gave a value for 7, and was 0.54 eV off on average (8% of the insulator's calculated gap), mostly too low. That missed our marks, but beat predicting no change between like cases. Against 36 measured valence offsets at insulators, HSE06 was 0.73 eV off on average (36% of their size), mostly too low. That missed our marks, but beat predicting no change between like cases. HSE06's isotropic hyperfine couplings were a median of 22% from 9 measured ones. That missed our marks, but beat predicting no change between like cases. For amorphous Al₂O₃ on amorphous InGaZnO₄, the HSE06 barrier for holes from amorphous InGaZnO₄ into amorphous Al₂O₃, as a mean over its interfaces, is 1.21 eV (127%) under one laboratory's measurement, and has the opposite sign, so which side's band edge is the higher is probably wrong here."], "members": [{"member": "at a depth of 0.2 Å (O216, which was bonded to one Al, one Ga and one Zn)", "note": "At mid-gap HSE06 has the charge +2 when bare, and +1 with the passivant. Bare: In r²SCAN charge +2 lies 0.15 eV lower, by its relaxation alone, once the defect has moved to a site nearby, which isn't counted here.", "HSE06": -3.29, "HISS": -3.49, "r²SCAN": -3.85}, {"member": "at a depth of 1.5 Å (O117, which was bonded to two In and one Ga)", "note": "At mid-gap HSE06 has the charge +2 when bare, and +1 with the passivant. Bare: In r²SCAN charge +2 lies 1.20 eV lower, by its relaxation alone, once the defect has moved to a site nearby, which isn't counted here. ", "HSE06": -3.49, "HISS": -3.86, "r²SCAN": -4.02}, {"member": "at a depth of 2.4 Å (O74, which was bonded to two Ga and one Zn)", "note": "At mid-gap HSE06 has the charge +2 when bare, and +1 with the passivant. Bare: In r²SCAN charge +2 lies 0.78 eV lower, by its relaxation alone, once the defect has moved to a site nearby, which isn't counted here.", "HSE06": -3.53, "HISS": -3.77, "r²SCAN": -4.06}, {"member": "at a depth of 6.4 Å (O75, which was bonded to two In and two Zn)", "note": "At mid-gap HSE06 has the charge +2 when bare, and +1 with the passivant. Bare: In HSE06's charge +2 every held start rebonded, so that the defect left the site at which it was made, or spread into the glass. A level to a charge that stayed includes that rearrangement, which needn't be undone when the carrier returns.", "HSE06": -2.02, "HISS": -2.33, "r²SCAN": -2.54}], "agreement": {"margin": 0.05, "all methods": {"on_each_member's_sign": {"agree": 4, "disagree": 0}, "on_each_pair's_order": {"agree": 5, "disagree": 0, "too_close_to_tell": 1}}, "HISS against HSE06": {"on_each_member's_sign": {"agree": 4, "disagree": 0}, "on_each_pair's_order": {"agree": 5, "disagree": 0, "too_close_to_tell": 1}, "mean_difference": -0.28, "mean_absolute_difference_as_percent_of_the_mean_size": 9.1, "mean_absolute_difference_in_changes_between_members_as_percent_of_their_mean_size": 12.3}, "r²SCAN against HSE06": {"on_each_member's_sign": {"agree": 4, "disagree": 0}, "on_each_pair's_order": {"agree": 5, "disagree": 0, "too_close_to_tell": 1}, "mean_difference": -0.535, "mean_absolute_difference_as_percent_of_the_mean_size": 17.4, "mean_absolute_difference_in_changes_between_members_as_percent_of_their_mean_size": 2.5}}}]}